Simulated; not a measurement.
{"formula": "YHf4Rh5", "space_group": "P4/mmm", "property": "optical response and colour of a metal", "method": {"name": "r²SCAN", "program": "dft", "known_error": "In our tests on 21 metals, its reflectance near 633 nm missed the measured one by 4 percentage points in the median, but by 19 to 28 in copper, TiN and AuAl₂, and in an earlier test by 38 in VN."}, "notes": ["The spectrum is that of independent particles, without local fields or spin–orbit coupling. The free electrons' damping isn't calculated, but taken as 0.1 eV. The transitions between bands are smeared by 0.1 eV, and their lifetimes, which would smooth peaks and dips, are left out.", "A reflectance is a flat surface's at normal incidence, and the colour is that of its mirror reflection in daylight. They and ε are means over polarisations. The film is free-standing and has that mean ε, and the sunlight is AM1.5G. The sphere is far smaller than the wavelength, and a value for a range is a mean over photon energy. The dip is the lowest clear local minimum from 390 to 750 nm, and its place is only rough.", "The lowest plasmon is taken as the first energy at which ε₁ rises through zero with an ε₂ under 2, or under 5 if that zero is sharp. The strongest peak of energy loss can lie far higher. Over 8 eV ε₁ often grazes zero, so the plasmon can be many eV wide, and another zero could have counted. Its energy hasn't been tested against measurement."], "structure": {"cell": {"a": 3.259, "c": 16.865}, "sites": [["Y", "1a", 0, 0, 0], ["Hf", "2g", 0, 0, 0.2095], ["Hf", "2g", 0, 0, 0.4043], ["Rh", "1d", 0.5, 0.5, 0.5], ["Rh", "2h", 0.5, 0.5, 0.1246], ["Rh", "2h", 0.5, 0.5, 0.3116]], "relaxed_in": "r²SCAN", "starting_structure": "a calculated one from the Alexandria database"}, "values": {"unscreened_plasma_energy_of_free_electrons_eV": 4.68, "least_unscreened_plasma_energy_over_polarisations_eV": 1.83, "polarisation_of_plasmon_and_onset": "across c", "lowest_plasmon_eV": 12.18, "interband_onset_eV": null, "reflectance_percent": {"450 nm": 32, "550 nm": 42, "633 nm": 47, "650 nm": 48}, "permittivity_at_633_nm": {"ε1": -1.4, "ε2": 11}, "dip_in_reflectance": {"wavelength_nm": 460, "reflectance_percent": 32}, "interband_ε2": {"0.5 eV": 62, "0.75 eV": 65, "1 eV": 31, "1.25 eV": 15, "1.5 eV": 13, "2 eV": 11, "3 eV": 8.9, "5 eV": 13}, "plasmonic_quality_−ε1/ε2_at_633_nm": 0.13, "colour_CIELAB": {"L*": 71, "a*": 2, "b*": 11, "C*": 11}, "sunlight_absorbed_by_an_opaque_piece_percent": 42, "daylight_through_a_10_nm_film_percent": 41, "width_of_hyperbolic_range_eV": 0.0, "absorption_of_a_small_sphere_in_water_um2_per_um3": {"400 to 700 nm": 19, "700 to 1350 nm": 7.4}, "mean_interband_ε2_from_800_to_2500_nm": 36}, "ground_state": {"method": "r²SCAN", "program": "dft", "energy_above_hull_meV_per_atom": 26, "magnetic_order": "none"}, "notes_on_the_results": {"notes": ["The free electrons' plasma energy is 4.68 eV (5.6 across c and 1.8 along c). The plasmon is given for light polarised across c, where the crystal conducts best. That polarisation's ε₁ first rises through zero at 2.11 eV, but with an ε₂ of 9.6 that is too damped to count as a plasmon. The lowest zero that is sharp, or has little loss, is the plasmon at 12.18 eV.", "Up to 8 eV, the mean ε₂ of the transitions between bands has a local peak of 16 at 4.5 eV. For light polarised across c, the ε₂ of the transitions between bands is already over 1 at 0.3 eV, the lowest energy that is looked at, so no onset is given. A clear window, in which it stays under 1 just above the plasmon, is looked for only where the plasmon lies under 5 eV.", "At 633 nm, depending on the polarisation, it reflects 46% across c and 49% along c, a contrast of 3 points.", "Between 0.5 and 5 eV, a small sphere of it in water absorbs with its most prominent peak at 2.40 eV, where its cross-section for each volume is 22 μm² per μm³ and ε is −0.36 + 8.5i for the polarisation that absorbs most. By 5 eV that cross-section has risen further, to 40. The sphere's plasmon needs ε₁ near −3.5 and a small ε₂.", "From 0.3 eV, the lowest energy that is looked at, to 0.77 eV, ε₁ is negative for one polarisation and positive for another, and that is the widest of several such stretches. But to count as hyperbolic it has to be larger in size than ε₂ in both, and no such range is 0.05 eV wide. Within that stretch it comes nearest at 0.50 eV, where ε is −138 + 74i across c and 64 + 87i along c."]}, "run_times": {"this_property": ["r²SCAN single point with independent-particle optics (10 atoms, 507 k-points, 208 bands, k·p interpolation between the k-points): 2.9 min on 4 vCPUs (AMD EPYC)."]}}